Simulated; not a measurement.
{"what": "The passage of one Ga atom through monolayer 1H-MoS₂ with a 21.8° tilt boundary of pentagons and heptagons, with S–S bonds.", "series": ["Metals through monolayer 1H-MoS₂ with a 21.8° tilt boundary of pentagons and heptagons, with S–S bonds (the metal changes)", "Ga through openings in monolayer 1H-MoS₂ (the opening changes)"], "method": "Plane-wave PAW DFT in our DFT code, with a smooth cutoff about 450 eV, Gaussian smearing of 0.01 eV, a dipole correction and a search for lower electronic states at each minimum and top. Structures, and every value that names no other method, are from r²SCAN+rVV10 on Γ alone, at its own lattice constant. The values of HSE06+rVV10, rev-vdW-DF2, RPBE are single points at those structures, and not their own minima or saddles. HSE06's rVV10 has our DFT code's own fitted damping. RPBE has no dispersion. Each value under energies includes the change that r²SCAN+rVV10 gave on a Γ-centred 3×3 k-mesh. The periodic cell is neutral, with one guest, and the sheet free-standing, with no substrate, metal film or field. Energies are static, with no zero-point or thermal terms, and with collinear spin and no spin–orbit coupling.", "search": "The learned potential PET-MAD-S 1.6 proposed the structures: it dropped the atom on up to ten spots of each face (or of one, where they're alike) and put it at 16 random places in the sheet, all within 2.6 Å of the defect's middle, and relaxed 5 ways through, of which 1 had its minima relaxed in DFT. The minima and tops given here were then relaxed in r²SCAN+rVV10, with every atom free and the cell fixed, the tops by a climbing elastic band. The atom was also dropped into the widest channel in r²SCAN+rVV10 itself. The path is the lowest over all those hops, which may be joined through copies by symmetry. Hops that looked far lower than the highest weren't climbed. No path was tried on which the atom stays behind in place of one of the sheet's, so a lower route may exist. The landings and the path were chosen on the coarser k-mesh. In choosing the deepest minimum, one more within 0.15 eV of the lowest was also compared on the finer one.", "lab_check": "The barriers are unchecked, as we found no measured one for a metal's passage through a known opening. Against related measurements, mostly on supported sheets or bulk crystals, r²SCAN+rVV10 missed two of our marks. Taking a top under the free atom's energy plus 0.3 eV as passable, it gave 4 of 5 reported outcomes (3 of them inferred with DFT's help), but not the only one that was blocked, Au at bilayer silica. For K on graphene it gave a binding 46% (0.46 eV) stronger, and a height just over 7% lower, than those on graphite, against marks of 25% and 7%. It met our marks on 6 bond lengths in graphene's holes (1.2% off on average; 4 are EXAFS fits of N-doped carbon powders) and on adatoms' sites and magnetism (5 of 6 right, but not Co's site).", "known_errors": "The search can miss a lower path or minimum. A second one, with other random starts and twice the effort, moved 5 of 58 random cases' barriers by over 0.1 eV: one down by 0.4 eV (53%), and four up by 8 to 14%. Another learned potential led DFT to a barrier over 0.1 eV lower in 2 of 27 (by 4 to 5%), and to such a deeper minimum in 1 of 28 (by 7% of its binding). Cells about twice as large moved 10 barriers by 0.05 eV on average (1.5% of their mean, but 45% of the smallest), and their binding energies by up to 7%, though the cases that depend most on the k-mesh weren't among them. In 4 cases VASP, on the same structures, differed by up to 0.02 eV in the barrier (at most 8%) and up to 0.13 eV in the binding energy (29% of that one).", "definitions": "A minimum counts if the guest has pulled none of the sheet's atoms from its place and lies within 3.4 Å of the defect's axis, or else only where no other was found. A landing is the lowest such one that an atom dropped from that side relaxed into, which can lie within the sheet, or at which the proposed paths stopped at over 2.1 Å from the middle on that side, if the way from there has the same top. A barrier is the path's top over that landing, so it leaves out the energy to get away again afterwards. The binding energy is the free atom's and the empty sheet's, less that of the deepest minimum that counts, which needn't lie on the path. A height is over the sheet's middle plane, as that lies about the atom. The solid metal is α-Ga.", "empty_sheet": {"cell": "Mo40S80", "unstrained_lattice_constant_A": 3.172, "faces_are_alike": true, "widest_straight_channel_radius_to_the_nuclei_A": 2.02, "cell_moment_muB": {"r²SCAN+rVV10": 0.0, "HSE06+rVV10": 0.0, "rev-vdW-DF2": 0.0, "RPBE": 0.0}, "highest_filled_and_lowest_empty_level_from_the_upper_vacuum_eV": {"r²SCAN+rVV10": [-5.43, -5.31], "HSE06+rVV10": [-5.77, -5.17]}, "about": "The cell holds two opposed boundaries, 10.5 Å apart, and its sides were relaxed before the guest came. The second has the other element's like bonds, and the levels can be its."}, "free_atom_moment_muB": {"r²SCAN+rVV10": 1.0, "HSE06+rVV10": 1.0, "rev-vdW-DF2": 1.0, "RPBE": 1.0}, "outcome": "In r²SCAN+rVV10 the cell's moment is 3 μB at the upper landing and 1 at the top, so the barrier assumes that the spin changes freely on the way.", "energies": {"barrier_from_above_eV": {"r²SCAN+rVV10": 1.21, "HSE06+rVV10": 1.33, "rev-vdW-DF2": 1.36, "RPBE": 1.48}, "binding_energy_eV": {"r²SCAN+rVV10": 2.56, "HSE06+rVV10": 2.78, "rev-vdW-DF2": 2.38, "RPBE": 1.84}, "top_over_the_free_atom_eV": {"r²SCAN+rVV10": -1.34, "HSE06+rVV10": -1.44, "rev-vdW-DF2": -1.02, "RPBE": -0.36}, "deepest_minimum_over_the_solid_metal_eV": {"r²SCAN+rVV10": 0.47}, "top_over_the_solid_metal_eV": {"r²SCAN+rVV10": 1.69}, "deepest_minimum_over_an_adatom_on_the_perfect_sheet_eV": {"r²SCAN+rVV10": -1.14, "HSE06+rVV10": -1.27, "rev-vdW-DF2": -1.06, "RPBE": -1.08}, "top_over_an_adatom_on_the_perfect_sheet_eV": {"r²SCAN+rVV10": 0.07, "HSE06+rVV10": 0.06, "rev-vdW-DF2": 0.3, "RPBE": 0.39}}, "agreement": {"barrier_from_above": "The 4 functionals span 0.27 eV (22% of r²SCAN+rVV10's value), and agree on the sign.", "binding_energy": "The 4 functionals span 0.94 eV (37% of r²SCAN+rVV10's value), and agree on the sign.", "top_over_the_free_atom": "The 4 functionals span 1.08 eV (81% of r²SCAN+rVV10's value), and agree on the sign."}, "rates": {"about": "log₁₀ of the passages a second of an atom at the upper landing, by Arrhenius's law with an assumed, and not calculated, attempt frequency of 10¹³ per second. It leaves out getting away on the far side, and the atom's leaving by easier ways.", "at_100_C": {"r²SCAN+rVV10": -3.3, "HSE06+rVV10": -5.0, "rev-vdW-DF2": -5.4, "RPBE": -7.0, "spread_in_decades": 3.6}, "at_400_C": {"r²SCAN+rVV10": 3.9, "HSE06+rVV10": 3.0, "rev-vdW-DF2": 2.8, "RPBE": 1.9, "spread_in_decades": 2.0}}, "landing_from_above": {"height_A": 3.46, "nearest_neighbours_A": {"S": [2.65, 2.67, 2.68]}, "guest_hirshfeld_moment_muB": 0.0, "guest_bader_charge_e": 0.67, "largest_move_of_a_sheet_atom_A": 0.1, "cell_moment_muB": {"r²SCAN+rVV10": 3.0, "HSE06+rVV10": 3.0, "rev-vdW-DF2": 2.78, "RPBE": 2.94}, "about_the_moments": "On the finer k-mesh r²SCAN+rVV10 gives the cell 1.0 μB, so these moments, and the splitting of any levels, come partly from the coarser one.", "highest_filled_and_lowest_empty_level_from_the_upper_vacuum_eV": {"r²SCAN+rVV10": [-5.32, -5.26], "HSE06+rVV10": [-5.61, -5.22]}}, "top_of_the_path": {"height_A": 1.86, "nearest_neighbours_A": {"S": [2.26, 2.26, 2.49, 2.49], "Mo": [2.91]}, "guest_hirshfeld_moment_muB": 0.29, "guest_bader_charge_e": 0.88, "sheet_bonds_opened": ["S–S from 2.07 to 3.01 Å"], "largest_move_of_a_sheet_atom_A": 0.55, "cell_moment_muB": {"r²SCAN+rVV10": 1.0, "HSE06+rVV10": 1.0, "rev-vdW-DF2": 1.0, "RPBE": 1.0}, "highest_filled_and_lowest_empty_level_from_the_upper_vacuum_eV": {"r²SCAN+rVV10": [-5.41, -5.38], "HSE06+rVV10": [-5.63, -5.32]}, "energy_of_bending_the_sheet_alone_eV": 1.68}, "path": {"about": "From above to below, in r²SCAN+rVV10, without the finer mesh. Energies count from the landing from above, and the images' include the smearing's entropy.", "steps": [{"minimum_eV": 0.0, "height_A": 3.46, "nearest_neighbours_A": {"S": [2.65, 2.67, 2.68]}}, {"hop": "climbed", "top_eV": 1.19, "images_height_A": [3.46, 3.6, 3.52, 3.32, 3.22, 2.7, 1.86, 1.21, 0.82], "images_eV": [0.0, 0.18, 0.23, 0.15, 0.27, 0.71, 1.19, 0.55, 0.42], "images_cell_moment_muB": [3.0, 3.0, 3.0, 3.0, 1.0, 3.0, 1.0, 1.0, 3.0], "its_dips_relaxed": [{"minimum_eV": 0.15, "height_A": 3.31, "nearest_neighbours_A": {"S": [2.69, 2.69, 2.93, 2.94]}}]}, {"minimum_eV": 0.42, "height_A": 0.82, "nearest_neighbours_A": {"S": [2.23, 2.23], "Mo": [2.62, 2.62, 2.72]}}, {"hop": "climbed", "top_eV": 0.44, "images_height_A": [0.82, 0.73, 0.18, -0.25, -0.82], "images_eV": [0.42, 0.43, 0.34, 0.35, 0.42], "images_cell_moment_muB": [3.0, 3.0, 3.0, 3.0, 3.0], "its_dips_relaxed": [{"minimum_eV": 0.33, "height_A": -0.0, "nearest_neighbours_A": {"S": [2.37, 2.37, 2.37, 2.37], "Mo": [2.6, 2.6, 2.86]}}]}, {"minimum_eV": 0.42, "height_A": -0.82, "nearest_neighbours_A": {"S": [2.23, 2.23], "Mo": [2.62, 2.62, 2.72]}}, {"hop": "a copy of another by symmetry", "top_eV": 1.19, "images_height_A": [-0.82, -1.21, -1.86, -2.7, -3.22, -3.32, -3.52, -3.6, -3.46], "images_eV": [0.42, 0.55, 1.19, 0.71, 0.27, 0.15, 0.23, 0.18, 0.0], "images_cell_moment_muB": [3.0, 1.0, 1.0, 3.0, 1.0, 3.0, 3.0, 3.0, 3.0], "its_dips_relaxed": [{"minimum_eV": 0.15, "height_A": -3.31, "nearest_neighbours_A": {"S": [2.69, 2.69, 2.93, 2.94]}}]}, {"minimum_eV": 0.0, "height_A": -3.46, "nearest_neighbours_A": {"S": [2.65, 2.67, 2.68]}}], "crosses_this_far_from_the_axis_A": 0.9}, "structures": {"about": "Cartesian positions in Å, from r²SCAN+rVV10, of the guest and of 24 of the sheet's atoms about its way.", "cell": [[16.932, 0.0, 0.0], [0.0, 20.971, 0.0], [0.0, 0.0, 17.0]], "empty": ["Mo -0.55 2.23 0.00", "S -1.19 3.98 1.54", "S -1.19 3.98 -1.54", "S -1.87 1.04 1.67", "S -1.87 1.04 -1.67", "S 1.22 1.80 1.53", "S 1.22 1.80 -1.53", "Mo 2.41 3.28 0.00", "Mo -0.55 -2.23 0.00", "S 1.22 -1.80 1.53", "S 1.22 -1.80 -1.53", "S -1.87 -1.04 1.67", "S -1.87 -1.04 -1.67", "S -1.19 -3.98 1.54", "S -1.19 -3.98 -1.54", "S -4.79 0.00 1.56", "S -4.79 0.00 -1.56", "Mo 2.41 -3.28 0.00", "Mo -3.67 1.41 0.00", "Mo 4.80 -1.41 0.00", "Mo 1.90 0.00 0.00", "S 3.68 0.00 1.56", "S 3.68 0.00 -1.56", "Mo -3.67 -1.41 0.00"], "landing_from_above": ["Ga -0.47 -2.34 3.47", "Mo -0.55 2.30 0.01", "S -1.19 4.03 1.56", "S -1.19 4.02 -1.55", "S -1.81 1.09 1.68", "S -1.81 1.03 -1.62", "S 1.25 1.81 1.53", "S 1.24 1.80 -1.51", "Mo 2.43 3.30 0.00", "Mo -0.58 -2.31 0.02", "S 1.24 -1.77 1.52", "S 1.22 -1.77 -1.48", "S -1.84 -1.01 1.60", "S -1.83 -1.06 -1.63", "S -1.22 -4.06 1.58", "S -1.21 -4.03 -1.53", "S -4.75 0.00 1.58", "S -4.74 0.00 -1.57", "Mo 2.41 -3.30 0.01", "Mo -3.64 1.41 0.01", "Mo 4.80 -1.42 0.01", "Mo 1.98 0.04 0.01", "S 3.73 0.02 1.59", "S 3.72 0.01 -1.57", "Mo -3.67 -1.43 0.00"], "top_of_the_path": ["Ga -0.27 0.00 2.07", "Mo -0.58 2.40 0.21", "S -1.18 4.25 1.60", "S -1.19 3.99 -1.48", "S -1.95 1.51 1.94", "S -1.83 1.04 -1.43", "S 1.28 1.92 1.74", "S 1.19 1.76 -1.30", "Mo 2.43 3.34 0.08", "Mo -0.58 -2.40 0.21", "S 1.29 -1.92 1.74", "S 1.19 -1.76 -1.30", "S -1.95 -1.51 1.94", "S -1.83 -1.04 -1.42", "S -1.18 -4.25 1.60", "S -1.19 -3.99 -1.48", "S -4.75 0.00 1.73", "S -4.71 0.00 -1.41", "Mo 2.43 -3.34 0.08", "Mo -3.66 1.44 0.17", "Mo 4.79 -1.42 0.11", "Mo 1.97 0.00 0.22", "S 3.76 0.00 1.74", "S 3.65 0.00 -1.43", "Mo -3.66 -1.44 0.17"]}, "run_times": ["relaxation with r²SCAN+rVV10 in our DFT code (3 atoms): 6 s on 8 vCPUs (AMD EPYC).", "starting structures, relaxed by the learned potential PET-MAD-S 1.6 (120 atoms): 83 s on 4 vCPUs (AMD EPYC).", "relaxation with r²SCAN+rVV10 in our DFT code (120 atoms): 51 s on 16 vCPUs (AMD EPYC).", "r²SCAN+rVV10 relaxations in our DFT code, with searches for lower electronic states, 9 runs (120 to 121 atoms): 254 to 2,267 s each on 16 vCPUs (AMD EPYC, Intel Xeon).", "a search for resting places and paths, by the learned potential PET-MAD-S 1.6 (121 atoms): 2,090 s on 8 vCPUs (Intel Xeon).", "r²SCAN+rVV10 climbing elastic band in our DFT code, with a search for lower electronic states at its top, 2 runs (121 atoms): 3,521 to 10,763 s each on 16 vCPUs (Intel Xeon).", "single points in our DFT code, with searches for lower electronic states, by r²SCAN+rVV10, rev-vdW-DF2, RPBE, 5 runs (1 to 121 atoms): 396 to 2,891 s each on 16 vCPUs (AMD EPYC, Intel Xeon 6975P-C).", "HSE06+rVV10 single point in our DFT code, started from r²SCAN+rVV10's, with searches for lower electronic states, 2 runs (121 atoms): 164 to 195 s each on one H100.", "single points in our DFT code, with searches for lower electronic states, by r²SCAN+rVV10 (120 atoms): 480 s on 16 vCPUs (AMD EPYC).", "HSE06+rVV10 single point in our DFT code, started from r²SCAN+rVV10's, with searches for lower electronic states, 2 runs (1 to 120 atoms): 32 to 134 s each on one H200.", "r²SCAN+rVV10 relaxation of the solid metal in our DFT code (4 atoms): 25 s on 8 vCPUs (AMD EPYC)."]}